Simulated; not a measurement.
{"series": "SiH3* → SiH2* + H*, on the clean faces of conductors", "what_changes": "the face", "about": "These values are gathered from the members' own records, and the series may have further members that aren't given here. A pair of members is compared in the methods that have both. The methods disagree on it if two put it in opposite orders, each by more than any stated margin, and it's otherwise too close to tell if one is within that margin. Signs are counted likewise. A percentage is null where the mean size is within the margin. Agreement between methods doesn't show that they're right.", "quantities": [{"quantity": "the reaction's energy, in eV", "methods_and_checks": ["Plane-wave PAW DFT. rev-vdW-DF2 made the structures and vibrations, from starts that learned potentials proposed, and r²SCAN+rVV10, optB88-vdW and RPBE are single points on those structures. optB88-vdW is close kin to rev-vdW-DF2, so their agreement shows little, and RPBE has no dispersion, so it binds large fragments too weakly. A star marks what is adsorbed. Each fragment is alone in its cell on a clean face, where a film that grows is crowded and rough. Energies are electronic, with no zero-point energy unless they say so. Against 9 binding energies of H, O and small molecules on Ru, Rh and Ir, derived from measurements, the mean absolute error was 0.33 eV (29% of the mean size) in rev-vdW-DF2, 0.49 (43%) in r²SCAN+rVV10, 0.33 (29%) in optB88-vdW and 0.29 (25%) in RPBE. In rev-vdW-DF2, all of them were too strong. RPBE's error is mostly that of NH₃ and two alkanes, which it binds too weakly or not at all. In rev-vdW-DF2, 7 differences between them of over 0.2 eV (0.61 on average) were 25% off, and 100% had the right sign. So rev-vdW-DF2 missed our pass mark (0.2 eV and 25%, with differences under 50% off and 85% right in sign). Trends between faces are barely tested. No measured case had a halogen, a precursor or a large ligand, or was on Mo or a compound."], "members": [{"member": "C49-TiSi₂(021)", "rev-vdW-DF2": -0.03, "r²SCAN+rVV10": -0.17, "optB88-vdW": 0.05, "RPBE": 0.04}, {"member": "C54-TiSi₂(111)", "rev-vdW-DF2": -0.19, "r²SCAN+rVV10": -0.22, "optB88-vdW": -0.15, "RPBE": -0.12}, {"member": "C54-TiSi₂(131)", "rev-vdW-DF2": -0.07, "r²SCAN+rVV10": -0.07, "optB88-vdW": -0.06, "RPBE": -0.03}, {"member": "CoSi(100)", "rev-vdW-DF2": 0.04, "r²SCAN+rVV10": -0.02, "optB88-vdW": 0.09, "RPBE": 0.06}, {"member": "CoSi₂(110)", "rev-vdW-DF2": 0.03, "r²SCAN+rVV10": -0.13, "optB88-vdW": 0.15, "RPBE": 0.06}, {"member": "CoSi₂(111)", "optB88-vdW": -0.18, "RPBE": -0.24}, {"member": "CsCl-type RuSi(110)", "rev-vdW-DF2": 0.3, "r²SCAN+rVV10": 0.36, "optB88-vdW": 0.3, "RPBE": 0.33}, {"member": "Cu(111)", "rev-vdW-DF2": 0.1, "r²SCAN+rVV10": -0.04, "optB88-vdW": 0.18, "RPBE": 0.2}, {"member": "HfSi(210)", "rev-vdW-DF2": 0.03, "r²SCAN+rVV10": 0.08, "optB88-vdW": 0.03, "RPBE": 0.07}, {"member": "Ir(111)", "rev-vdW-DF2": -1.07, "r²SCAN+rVV10": -1.23, "optB88-vdW": -0.97, "RPBE": -0.97}, {"member": "IrSi(011)", "rev-vdW-DF2": -0.28, "r²SCAN+rVV10": -0.39, "optB88-vdW": -0.23, "RPBE": -0.21}, {"member": "MnP-type RhSi(011)", "rev-vdW-DF2": -0.09, "r²SCAN+rVV10": -0.11, "optB88-vdW": -0.14, "RPBE": -0.1}, {"member": "Mo(110)", "rev-vdW-DF2": -0.4, "r²SCAN+rVV10": -0.45, "optB88-vdW": -0.39, "RPBE": -0.38}, {"member": "Mo(111)", "rev-vdW-DF2": -0.22, "r²SCAN+rVV10": -0.25, "optB88-vdW": -0.22, "RPBE": -0.22}, {"member": "Mo(321)", "r²SCAN+rVV10": -0.52, "optB88-vdW": -0.45, "RPBE": -0.48}, {"member": "Mo₃Si(110)", "rev-vdW-DF2": 0.09, "r²SCAN+rVV10": 0.13, "optB88-vdW": 0.1, "RPBE": 0.14}, {"member": "Mo₅Si₃(110)", "rev-vdW-DF2": 0.0, "r²SCAN+rVV10": 0.0, "optB88-vdW": 0.0, "RPBE": 0.01}, {"member": "NbSi₂(10-12)", "rev-vdW-DF2": -0.4, "r²SCAN+rVV10": -0.42, "optB88-vdW": -0.23, "RPBE": -0.38}, {"member": "Ni(111)", "rev-vdW-DF2": -0.29, "r²SCAN+rVV10": -0.22, "optB88-vdW": -0.28, "RPBE": -0.25}, {"member": "NiSi(010)", "note": "SiH3* has a pose 0.10 eV lower in rev-vdW-DF2 that counts as broken, though its Si–H distance is only 2.08 Å, so its energy depends on where a bond is taken to end.", "rev-vdW-DF2": -0.71, "r²SCAN+rVV10": -0.95, "optB88-vdW": -0.67, "RPBE": -0.66}, {"member": "NiSi(111)", "rev-vdW-DF2": -0.44, "r²SCAN+rVV10": -0.56, "optB88-vdW": -0.39, "RPBE": -0.4}, {"member": "NiSi₂(111)", "rev-vdW-DF2": 0.04, "r²SCAN+rVV10": -0.04, "optB88-vdW": 0.12, "RPBE": 0.11}, {"member": "Pt(111)", "rev-vdW-DF2": -1.05, "r²SCAN+rVV10": -1.25, "optB88-vdW": -0.9, "RPBE": -0.9}, {"member": "PtSi(011)", "rev-vdW-DF2": -0.28, "optB88-vdW": -0.21, "RPBE": -0.11}, {"member": "Rh(211)", "rev-vdW-DF2": -0.23, "r²SCAN+rVV10": -0.21, "optB88-vdW": -0.18, "RPBE": -0.08}, {"member": "Ru(0001)", "rev-vdW-DF2": -0.15, "r²SCAN+rVV10": -0.13, "optB88-vdW": -0.13, "RPBE": -0.11}, {"member": "Ru(10-11)", "rev-vdW-DF2": -0.28, "r²SCAN+rVV10": -0.32, "optB88-vdW": -0.24, "RPBE": -0.23}, {"member": "Ru(10-15)", "rev-vdW-DF2": -0.45, "r²SCAN+rVV10": -0.42, "optB88-vdW": -0.34}, {"member": "ScSi(010)", "rev-vdW-DF2": -0.17, "r²SCAN+rVV10": -0.18, "optB88-vdW": -0.1, "RPBE": -0.03}, {"member": "TaSi₂(10-12)", "rev-vdW-DF2": -0.32, "r²SCAN+rVV10": -0.38, "optB88-vdW": -0.16, "RPBE": -0.24}, {"member": "TiSi(210)", "rev-vdW-DF2": 0.07, "r²SCAN+rVV10": 0.11, "optB88-vdW": 0.09, "RPBE": 0.13}, {"member": "Ti₅Si₃(0001)", "note": "SiH3* has no spin in r²SCAN+rVV10, which would make the slab a stronger magnet. Its energy includes rev-vdW-DF2's change with spin less the clean slab's, of -0.02 eV. SiH3* had the program's warning on its electronic state: unconfirmed state. H* has no spin in r²SCAN+rVV10, which would make the slab a stronger magnet. Its energy includes rev-vdW-DF2's change with spin less the clean slab's, of -0.03 eV. H* had the program's warning on its electronic state: changed order, unconfirmed state. SiH2* has no spin in r²SCAN+rVV10, which would make the slab a stronger magnet. Its energy includes rev-vdW-DF2's change with spin less the clean slab's, of -0.01 eV. SiH2* had the program's warning on its electronic state: unconfirmed state.", "rev-vdW-DF2": -0.64, "r²SCAN+rVV10": -0.66, "optB88-vdW": -0.6, "RPBE": -0.5}, {"member": "W(110)", "rev-vdW-DF2": -0.38, "r²SCAN+rVV10": -0.47, "optB88-vdW": -0.35, "RPBE": -0.39}, {"member": "ZrSi₂(021)", "rev-vdW-DF2": -0.27, "r²SCAN+rVV10": -0.37, "optB88-vdW": -0.17, "RPBE": -0.21}, {"member": "hexagonal MoSi₂(10-11)", "rev-vdW-DF2": -0.45, "r²SCAN+rVV10": -0.49, "optB88-vdW": -0.33, "RPBE": -0.4}, {"member": "tetragonal MoSi₂(110)", "rev-vdW-DF2": -0.27, "r²SCAN+rVV10": -0.34, "optB88-vdW": -0.21, "RPBE": -0.18}, {"member": "tetragonal MoSi₂(112)", "rev-vdW-DF2": -0.35, "r²SCAN+rVV10": -0.47, "optB88-vdW": -0.28, "RPBE": -0.2}, {"member": "tetragonal WSi₂(112)", "rev-vdW-DF2": -0.42, "r²SCAN+rVV10": -0.56, "optB88-vdW": -0.34}, {"member": "δ-Ni₂Si(100)", "rev-vdW-DF2": 0.37, "r²SCAN+rVV10": 0.43, "optB88-vdW": 0.39, "RPBE": 0.35}]}, {"quantity": "the barrier, as the rise from the reactants to the highest of them, the top and the products, in eV", "methods_and_checks": ["Plane-wave PAW DFT. rev-vdW-DF2 made the structures and vibrations, from starts that learned potentials proposed, and r²SCAN+rVV10, optB88-vdW and RPBE are single points on those structures. optB88-vdW is close kin to rev-vdW-DF2, so their agreement shows little, and RPBE has no dispersion, so it binds large fragments too weakly. A star marks what is adsorbed. Each fragment is alone in its cell on a clean face, where a film that grows is crowded and rough. Energies are electronic, with no zero-point energy unless they say so. Against 15 barriers of small molecules on Ru, Rh, Ir and NiAl, derived from measurements (three are those of functionals that match molecular beams, one of them RPBE), the mean absolute error was 0.41 eV (46% of the mean size) in rev-vdW-DF2, 0.50 (55%) in r²SCAN+rVV10, 0.35 (39%) in optB88-vdW and 0.16 (18%) in RPBE. On average rev-vdW-DF2 put the 7 from the gas 0.56 eV (77%) too low, the 5 splittings on the surface 0.29 eV (31%) too low and the 3 recombinations 0.28 eV (22%) too high. In rev-vdW-DF2, 29 differences between them of over 0.2 eV (0.87 on average) were 58% off, and 86% had the right sign. So rev-vdW-DF2 missed our pass mark (0.2 eV and 25%, with differences under 50% off and 85% right in sign). RPBE met it. Trends between faces are barely tested. No measured case had a halogen, a precursor or a large ligand, or was on Mo or a silicide."], "members": [{"member": "C49-TiSi₂(021)", "rev-vdW-DF2": 0.55, "r²SCAN+rVV10": 0.63, "optB88-vdW": 0.58, "RPBE": 0.59}, {"member": "C54-TiSi₂(111)", "rev-vdW-DF2": 0.2, "optB88-vdW": 0.23, "RPBE": 0.16}, {"member": "C54-TiSi₂(131)", "rev-vdW-DF2": 0.37, "r²SCAN+rVV10": 0.4, "optB88-vdW": 0.36}, {"member": "CoSi(100)", "rev-vdW-DF2": 0.2, "r²SCAN+rVV10": 0.16, "optB88-vdW": 0.25, "RPBE": 0.18}, {"member": "CoSi₂(110)", "rev-vdW-DF2": 0.17, "r²SCAN+rVV10": 0.16, "optB88-vdW": 0.2, "RPBE": 0.19}, {"member": "CoSi₂(111)", "rev-vdW-DF2": 0.27, "r²SCAN+rVV10": 0.15, "optB88-vdW": 0.32, "RPBE": 0.31}, {"member": "CsCl-type RuSi(110)", "rev-vdW-DF2": 0.61, "r²SCAN+rVV10": 0.72, "optB88-vdW": 0.64, "RPBE": 0.67}, {"member": "Cu(111)", "rev-vdW-DF2": 0.38, "r²SCAN+rVV10": 0.28, "optB88-vdW": 0.48, "RPBE": 0.5}, {"member": "HfSi(210)", "rev-vdW-DF2": 0.23, "r²SCAN+rVV10": 0.27, "RPBE": 0.25}, {"member": "Ir(111)", "note": "In DFT a rough band between a minimum of the reactants and one of the products showed no saddle above both, so the top is the highest minimum on it.", "rev-vdW-DF2": 0.0, "r²SCAN+rVV10": 0.0, "optB88-vdW": 0.0, "RPBE": 0.0}, {"member": "IrSi(011)", "note": "The saddle's mode hardly changes the reacting Si–H distance, so it's mainly another motion, such as a turn, a slide or an approach to the slab. Further bonds part past its top.", "r²SCAN+rVV10": 0.54, "optB88-vdW": 0.52, "RPBE": 0.43}, {"member": "MnP-type RhSi(011)", "rev-vdW-DF2": 0.2, "r²SCAN+rVV10": 0.19, "optB88-vdW": 0.19, "RPBE": 0.2}, {"member": "Mo(110)", "rev-vdW-DF2": 0.1, "r²SCAN+rVV10": 0.09, "optB88-vdW": 0.12, "RPBE": 0.1}, {"member": "Mo(111)", "optB88-vdW": 0.29, "RPBE": 0.27}, {"member": "Mo(321)", "rev-vdW-DF2": 0.09, "r²SCAN+rVV10": 0.09, "optB88-vdW": 0.11, "RPBE": 0.09}, {"member": "Mo₃Si(110)", "rev-vdW-DF2": 0.1, "r²SCAN+rVV10": 0.13, "optB88-vdW": 0.1, "RPBE": 0.14}, {"member": "Mo₅Si₃(110)", "rev-vdW-DF2": 0.61, "r²SCAN+rVV10": 0.59, "optB88-vdW": 0.64, "RPBE": 0.56}, {"member": "NbSi₂(10-12)", "rev-vdW-DF2": 0.15, "r²SCAN+rVV10": 0.2, "optB88-vdW": 0.34, "RPBE": 0.17}, {"member": "Ni(111)", "rev-vdW-DF2": 0.03, "r²SCAN+rVV10": 0.05, "optB88-vdW": 0.04, "RPBE": 0.04}, {"member": "NiSi(010)", "note": "SiH3* has a pose 0.10 eV lower in rev-vdW-DF2 that counts as broken, though its Si–H distance is only 2.08 Å, so its energy depends on where a bond is taken to end.", "r²SCAN+rVV10": 0.38, "optB88-vdW": 0.48, "RPBE": 0.47}, {"member": "NiSi(111)", "r²SCAN+rVV10": 0.31, "optB88-vdW": 0.54, "RPBE": 0.5}, {"member": "NiSi₂(111)", "rev-vdW-DF2": 0.74, "r²SCAN+rVV10": 0.82, "optB88-vdW": 0.84, "RPBE": 0.83}, {"member": "Pt(111)", "note": "The saddle's mode hardly changes the reacting Si–H distance, so it's mainly another motion, such as a turn, a slide or an approach to the slab.", "rev-vdW-DF2": 0.01, "r²SCAN+rVV10": 0.0, "optB88-vdW": 0.02, "RPBE": 0.03}, {"member": "PtSi(011)", "note": "On a rigid slab the saddle has no imaginary mode, so its lowest one is left out of the rates.", "rev-vdW-DF2": 0.72, "r²SCAN+rVV10": 0.74, "optB88-vdW": 0.81, "RPBE": 0.95}, {"member": "Rh(211)", "note": "The minimum just after the top lies 0.46 eV below the products apart, so the way back from there is that much higher. ", "rev-vdW-DF2": 0.0, "r²SCAN+rVV10": 0.0, "optB88-vdW": 0.0, "RPBE": 0.0}, {"member": "Ru(0001)", "note": "The Si–H distance is already 1.95 Å in the minimum before this saddle, which is past what counts as a bond.", "rev-vdW-DF2": 0.01, "r²SCAN+rVV10": 0.01, "optB88-vdW": 0.01, "RPBE": 0.02}, {"member": "Ru(10-11)", "rev-vdW-DF2": 0.05, "r²SCAN+rVV10": 0.06, "optB88-vdW": 0.06, "RPBE": 0.06}, {"member": "Ru(10-15)", "note": "In DFT a rough band between a minimum of the reactants and one of the products showed no saddle above both, so the top is the highest minimum on it. Further bonds part past its top. ", "rev-vdW-DF2": 0.0, "r²SCAN+rVV10": 0.0, "optB88-vdW": 0.0, "RPBE": 0.0}, {"member": "ScSi(010)", "rev-vdW-DF2": 0.23, "r²SCAN+rVV10": 0.24, "optB88-vdW": 0.31}, {"member": "TaSi₂(10-12)", "rev-vdW-DF2": 0.17, "r²SCAN+rVV10": 0.19, "optB88-vdW": 0.34, "RPBE": 0.17}, {"member": "TiSi(210)", "rev-vdW-DF2": 0.23, "r²SCAN+rVV10": 0.27, "RPBE": 0.25}, {"member": "Ti₅Si₃(0001)", "note": "SiH3* has no spin in r²SCAN+rVV10, which would make the slab a stronger magnet. Its energy includes rev-vdW-DF2's change with spin less the clean slab's, of -0.02 eV. SiH3* had the program's warning on its electronic state: unconfirmed state. H* has no spin in r²SCAN+rVV10, which would make the slab a stronger magnet. Its energy includes rev-vdW-DF2's change with spin less the clean slab's, of -0.03 eV. H* had the program's warning on its electronic state: changed order, unconfirmed state. SiH2* has no spin in r²SCAN+rVV10, which would make the slab a stronger magnet. Its energy includes rev-vdW-DF2's change with spin less the clean slab's, of -0.01 eV. SiH2* had the program's warning on its electronic state: unconfirmed state. The top has no spin in r²SCAN+rVV10, which would make the slab a stronger magnet. Its energy includes rev-vdW-DF2's change with spin less the clean slab's, of -0.01 eV. The top had the program's warning on its electronic state: unconfirmed state.", "rev-vdW-DF2": 0.56, "r²SCAN+rVV10": 0.68, "optB88-vdW": 0.59, "RPBE": 0.75}, {"member": "W(110)", "rev-vdW-DF2": 0.05, "r²SCAN+rVV10": 0.05, "optB88-vdW": 0.05, "RPBE": 0.04}, {"member": "ZrSi₂(021)", "rev-vdW-DF2": 0.48, "r²SCAN+rVV10": 0.5, "optB88-vdW": 0.59, "RPBE": 0.56}, {"member": "hexagonal MoSi₂(10-11)", "rev-vdW-DF2": 0.0, "r²SCAN+rVV10": 0.0, "optB88-vdW": 0.01, "RPBE": 0.0}, {"member": "tetragonal MoSi₂(110)", "rev-vdW-DF2": 0.22, "r²SCAN+rVV10": 0.22, "RPBE": 0.23}, {"member": "tetragonal MoSi₂(112)", "note": "On a rigid slab the saddle has no imaginary mode, so its lowest one is left out of the rates.", "rev-vdW-DF2": 0.28, "r²SCAN+rVV10": 0.24, "optB88-vdW": 0.4, "RPBE": 0.49}, {"member": "tetragonal WSi₂(112)", "note": "On the lowest proposed path DFT found no saddle, and its start relaxed straight to the products. ", "r²SCAN+rVV10": 0.19, "optB88-vdW": 0.38, "RPBE": 0.48}, {"member": "δ-Ni₂Si(100)", "rev-vdW-DF2": 0.37, "r²SCAN+rVV10": 0.43, "RPBE": 0.37}]}]}